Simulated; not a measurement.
{"formula": "La3TaO7", "space_group": "P-1", "property": "Seebeck coefficient against doping and temperature", "of": {"carriers": "electrons"}, "method": {"name": "Boltzmann equation at a constant relaxation time, on r²SCAN's bands with spin–orbit coupling", "program": "The DFT code and BoltzTraP2 26.3.1", "known_error": "In our only tests with gaps over 1 eV in r²SCAN, on three oxides and TiCoSb, whose gaps reach 2.2 eV, it fell short of all 14 measured coefficients, typically by a third."}, "notes": ["BoltzTraP2 interpolated the bands from 273 k-points that symmetry leaves distinct, and misses further points near the edges by about 1 meV.", "Each mass is that of one parabolic band with as many electrons and the same conductivity or Seebeck coefficient.", "While one sign of carrier conducts, the coefficient depends on how the relaxation time changes with energy, and not on its length. The second set of values has scattering in proportion to the density of states, which in doped crystals missed measurements by more, nearly always falling short, and sometimes had the wrong sign.", "The highest power factor is sought among the dopings of 10¹⁷ to 10²¹ per cm³ that give the coefficient the carriers' own sign, and leave the Fermi level within 0.5 eV of the gap.", "Doping only moves the Fermi level in the static crystal's bands, which is crude at 10²¹ per cm³. Phonon drag and polarons are left out, and whether the crystal can be so doped or so heated isn't calculated.", "The remaining notes are on the crystal's structure and ground state.", "In a wide-gap oxide of Ti, V, Nb, Ta, Mo or W, the gap in r²SCAN is typically 0 to 15% below the measured edge of absorption, by our tests."], "caution": "Some of these results are doubtful; see the notes after them.", "values": {"net_doping_per_cm3": [1e+18, 1e+19, 1e+20, 1e+21], "seebeck_coefficient_microvolt_per_K": {"300 K": [-643, -445, -248, -72], "600 K": [-707, -508, -310, -117], "900 K": [-739, -540, -342, -144]}, "seebeck_coefficient_with_scattering_by_density_of_states_microvolt_per_K": {"300 K": [-615, -417, -225, -65], "600 K": [-693, -495, -298, -115], "900 K": [-729, -530, -332, -136]}, "seebeck_coefficient_by_axis_microvolt_per_K": {"best conducting": {"300 K": [-648, -450, -253, -79], "600 K": [-714, -516, -318, -124], "900 K": [-746, -547, -349, -149]}, "second": {"300 K": [-621, -423, -225, -31], "600 K": [-665, -466, -267, -59], "900 K": [-688, -489, -290, -83]}, "third": {"300 K": [-633, -435, -244, -63], "600 K": [-702, -504, -306, -111], "900 K": [-763, -565, -368, -192]}}, "conductivity_over_relaxation_time_1e18_per_ohm_m_s": {"300 K": [0.016, 0.16, 1.6, 14], "600 K": [0.014, 0.14, 1.4, 13], "900 K": [0.013, 0.13, 1.3, 12]}, "conductivity_over_relaxation_time_by_axis_1e18_per_ohm_m_s": {"best conducting": {"300 K": [0.037, 0.37, 3.7, 36], "600 K": [0.036, 0.36, 3.6, 35], "900 K": [0.034, 0.34, 3.4, 32]}, "second": {"300 K": [0.0091, 0.091, 0.88, 5.6], "600 K": [0.0065, 0.065, 0.63, 4.2], "900 K": [0.0048, 0.048, 0.46, 3.3]}, "third": {"300 K": [0.00081, 0.0081, 0.078, 0.76], "600 K": [0.00071, 0.0071, 0.07, 0.61], "900 K": [0.00067, 0.0067, 0.066, 0.63]}}, "fermi_level_above_the_conduction_band_bottom_eV": {"300 K": [-0.13, -0.07, -0.01, 0.1], "600 K": [-0.31, -0.19, -0.07, 0.09], "900 K": [-0.51, -0.33, -0.15, 0.07]}, "conductivity_mass_in_electron_masses": {"300 K": [1.8, 1.8, 1.8, 2.0], "600 K": [2.0, 2.0, 2.0, 2.1], "900 K": [2.1, 2.1, 2.2, 2.3]}, "seebeck_mass_in_electron_masses": {"300 K": [3.2, 3.2, 3.1, 2.5], "600 K": [2.6, 2.6, 2.6, 2.2], "900 K": [2.2, 2.2, 2.2, 1.9]}, "highest_power_factor_over_relaxation_time_1e10_W_per_m_K2_s": {"300 K": 11, "600 K": 21, "900 K": 27}, "doping_at_that_power_factor_per_cm3": {"300 K": 3e+20, "600 K": 5e+20, "900 K": 7e+20}, "seebeck_coefficient_at_that_power_factor_microvolt_per_K": {"300 K": -165, "600 K": -174, "900 K": -180}, "gap_of_these_bands_eV": 4.07}, "structure": {"cell": {"a": 6.676, "b": 6.736, "c": 7.867, "alpha": 73.07, "beta": 89.94, "gamma": 83.23}, "sites": [["La", "2i", 0.2541, 0.4673, 0.3861], ["La", "2i", 0.2564, 0.4738, 0.8802], ["La", "2i", 0.4563, 0.9923, 0.2507], ["Ta", "1a", 0, 0, 0], ["Ta", "1b", 0, 0, 0.5], ["O", "2i", 0.0602, 0.9839, 0.2545], ["O", "2i", 0.0785, 0.6875, 0.0667], ["O", "2i", 0.079, 0.6864, 0.5893], ["O", "2i", 0.2804, 0.0662, 0.9556], ["O", "2i", 0.2797, 0.068, 0.5109], ["O", "2i", 0.4377, 0.3534, 0.1622], ["O", "2i", 0.4496, 0.3666, 0.6586]], "relaxed_in": "r²SCAN", "starting_structure": "a guess, made by putting other elements into another crystal's structure, and relaxing or resizing it with learned potentials"}, "ground_state": {"method": "r²SCAN", "program": "dft", "energy_above_hull_meV_per_atom": 9, "magnetic_order": "none"}, "notes_on_the_results": {"notes": ["The bands have a gap of 4.07 eV, against a gap of 4.11 eV without spin–orbit coupling. r²SCAN puts empty f bands too low and filled ones too high, so these results would be unreliable if the narrow f bands of La lay near a band edge, which this calculation doesn't tell.", "Within 0.3 eV of their bottom, the conduction bands have minima at the zone-boundary point k = (0.5, 0, 0) (one valley) and at Γ (one valley, 0.29 eV higher). Here k is in the reciprocal axes of the conventional cell. Valleys with a barrier of under 15 meV between them count as one.", "The values without an axis are for grains of all orientations side by side. In so low a symmetry the axes are the conductivity's principal ones, which are found anew at each doping and temperature. It can conduct under 5% as well along the third as it does at best, so the coefficient there is of little use.", "The remaining notes are on the crystal's structure and ground state.", "The crystal lies 9 meV per atom above another structure of this formula, one from the Materials Project in space group Cmcm."]}, "run_times": {"this_property": ["r²SCAN+SOC single point with band energies, 3 runs (22 atoms, 36 k-points): from 50 s (bands at 61 k-points) to 1.9 min (bands at 118 k-points) on 16 vCPUs (AMD EPYC), summing to 4.4 min.", "BoltzTraP2, band interpolation and Boltzmann transport (22 atoms, 25 bands, 273 irreducible k-points): 6 s on 4 vCPUs (AMD EPYC).", "BoltzTraP2, band interpolation and search for valleys (22 atoms, 25 bands, 273 irreducible k-points): 2 s on 4 vCPUs (AMD EPYC).", "Together these used 71 vCPU-minutes."]}}